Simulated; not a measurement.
{"material": "amorphous SiO₂", "defect": "Al in place of Si", "method": "These results are calculated by density functional theory, in the hybrid HSE06 unless a key names another functional. The film is modelled by 6 periodic cells, with no surface, which were chosen from 12 for a low energy, a wide gap and few dangling bonds. First the learned potential PET-MAD-S 1.6 quenched them from the melt at about 80 K/ps, with springs to keep hot anions from pairing. r²SCAN then aged each by keeping whichever of over 100 local disturbances lowered it, and r²SCAN+rVV10 relaxed it to zero stress. Plain r²SCAN then relaxed its atoms once more. Each site is a random Si atom of a cell. The film only relaxes about the defect, and isn't melted or annealed with it, so an impurity that was there during growth may be bonded otherwise. Our plane-wave PAW DFT code relaxed each charge at fixed volume and spin, first in r²SCAN (500 eV) from distorted starts and from the neighbouring charges' structures, and then in HSE06 (450 eV) from the best of those, at the k-point (¼, ¼, ¼), with Γ too for the band edges. Spin–orbit coupling and zero-point motion are left out. Charged cells have Kumagai and Oba's correction, and vertical levels that of Gake et al., both in our own code, with the film's dielectric constants from perturbation theory in r²SCAN, at Γ in one to three of its cells.", "known_error": "In our tests, mostly on vacancies, H and main-group guests in oxides and nitrides, a site's thermodynamic level in HSE06 moved by 0.05 eV in VASP at the same structures (root mean square), by 0.2 in a cell four times as large, and by 0.2 with 60% more starts, which moved a mean of six sites by 0.1. Most hardly moved, and a few by 1 eV or more. Those starts moved HSE06's vertical levels by 0.4 eV, and formation energies in both HSE06 and r²SCAN by 0.2, apart from two sites in Si₃N₄. Where we compared them, HSE06's gaps of such cells lay from about 1.5 eV under measured ones (SiO₂ and AlN) to about 1 over (Nb₂O₅), so whether a level near an edge is in a real film's gap isn't settled.", "check_against_measurements": "In HSE06, eleven vertical levels in amorphous oxides were 0.9 eV from measured absorption, photoemission and detrapping energies (root mean square), which misses our bar of 0.6, though an absorption also has the attraction that these leave out. The error in a change was 1.2 eV, against 2.1 for predicting none. HSE06's thermodynamic levels in two silicate glasses failed against redox potentials in melts: under 80% of pairs were in order, and changes were worse than predicting none. A melt compensates each charge and these cells don't, and the errors follow the defect's charge, by about 1 eV for each unit.", "warnings": ["Some of these results are doubtful; see the notes after them."], "definitions": "A level is the Fermi level at which two relaxed charges are equal in energy, whatever barrier lies between them. A vertical level keeps the atoms of its first charge, and has no attraction between electron and hole. Each method's edges are its own highest filled and lowest empty levels of the same cell with nothing added. They can be tail states, and they and the film's own traps can lie on the miscoordinated atoms that a fast quench leaves. U is the level at which a charge gains an electron less that at which it loses one. It is given only at sites where every carrier is on or beside the defect, and the spin on the Al changes in both steps with no bond between anions made or broken, so its mean needn't be the difference of the mean levels. A carrier counts as spread if under about half of it lies in a sphere of 15 atoms' volume. So small a cell can't hold a shallow, hydrogen-like state. A state with no unpaired electron is spin-restricted. Each method has its own state of each charge, which is the lowest that it found, except that one with a spread carrier has to be 0.7 eV lower to count, and one with a carrier trapped elsewhere 0.5 eV. Charges that weren't tried can be lower, as the film itself can trap further carriers. A bond is any contact within 0.45 Å of the covalent radii's sum that no third atom bridges at over 80°. Formation energies have the Fermi level at the method's own valence edge, and exchange atoms with fcc Al and Si. They leave out what the glass itself gained, where undoing the defect shows a gain. If the Al held all the change, its formal valence would be the charge plus 4.", "charges_tried": ["0", "−1"], "sites": 6, "levels": [{"charges": "0/−1", "above_valence_edge_in_hse06_ev": {"mean": 1.84, "standard_deviation": 0.3, "sites": 6}, "below_conduction_edge_in_hse06_ev": {"mean": 5.65, "standard_deviation": 0.3, "sites": 6}, "above_valence_edge_by_site_in_hse06_ev": [1.76, 2.0, 1.65, 1.5, 1.78, 2.34], "above_valence_edge_in_r2scan_ev": {"mean": 1.15, "standard_deviation": 0.22, "sites": 6}, "notes_on_hse06": ["At all 6 sites the spin changes on the atoms beside the Al, and hardly on the Al itself."]}], "vertical_levels": [{"from_charge": "0", "to_charge": "−1", "above_valence_edge_in_hse06_ev": {"mean": 3.62, "standard_deviation": 0.4, "sites": 6}, "below_conduction_edge_in_hse06_ev": {"mean": 3.87, "standard_deviation": 0.39, "sites": 6}, "above_valence_edge_by_site_in_hse06_ev": [3.69, 3.83, 3.51, 3.01, 3.48, 4.2]}, {"from_charge": "−1", "to_charge": "0", "above_valence_edge_in_hse06_ev": {"mean": 0.71, "standard_deviation": 0.15, "sites": 6}, "below_conduction_edge_in_hse06_ev": {"mean": 6.78, "standard_deviation": 0.16, "sites": 6}, "above_valence_edge_by_site_in_hse06_ev": [0.63, 0.75, 0.59, 0.64, 0.68, 1.0]}], "states_in_hse06": [{"charge": "0", "sites_by_where_its_carriers_lie": {"on or beside the defect": 6}, "sites_where_it_is_the_lowest_of_the_charges_tried_somewhere_in_the_gap": 6, "sites_by_unpaired_electrons": {"1": 6}, "sites_by_element_with_most_spin": {"O": 6}, "spin_on_the_added_Al_where_the_state_has_unpaired_electrons": {"mean": -0.01, "standard_deviation": 0.0, "sites": 6}, "bonds_of_the_added_Al": {"O": {"mean_number": 4.0, "mean_length_angstrom": 1.75}}, "formation_energy_in_r2scan_ev": {"mean": 2.44, "standard_deviation": 0.27, "sites": 6}}, {"charge": "−1", "sites_where_it_is_the_lowest_of_the_charges_tried_somewhere_in_the_gap": 6, "sites_by_unpaired_electrons": {"0": 6}, "bonds_of_the_added_Al": {"O": {"mean_number": 4.0, "mean_length_angstrom": 1.74}}, "formation_energy_in_r2scan_ev": {"mean": 3.59, "standard_deviation": 0.13, "sites": 6}}], "film": {"cells": 6, "atoms_in_a_cell": {"O": 72, "Si": 36}, "atoms_of_all_its_cells_by_number_of_bonds_in_r2scan": {"O": {"2": 432}, "Si": {"4": 216}}, "density_in_r2scan_rvv10_g_per_cm3": 2.26, "static_dielectric_constant_in_r2scan": 3.8, "electronic_dielectric_constant_in_r2scan": 2.14, "gap_in_hse06_ev": 7.49, "gap_in_r2scan_ev": 6.37, "cells_found_to_trap_one_hole_stably_with_nothing_added_in_hse06": "2 of 6", "cells_found_to_trap_one_electron_stably_with_nothing_added_in_hse06": "1 of 6"}, "notes_on_the_results": {"warnings": ["HSE06 often shares a hole between two O in silica, as at five of our six sites of Al there, where spin resonance finds it on one."]}, "run_times": ["a batch of r²SCAN relaxations in our DFT code, 47 runs (108 atoms): 15 to 638 s each on 16 vCPUs (AMD EPYC, Intel Xeon).", "a batch of r²SCAN single points in our DFT code, 6 runs (108 atoms): 9 to 12 s each on 16 vCPUs (AMD EPYC).", "a batch of HSE06 relaxations in our DFT code, 24 runs (108 atoms): 52 to 1,290 s each on 16 vCPUs (AMD EPYC).", "a batch of HSE06 single points in our DFT code, 12 runs (108 atoms): 28 to 360 s each on 16 vCPUs (AMD EPYC)."]}